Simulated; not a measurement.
{"formula": "FeCo3Ge", "space_group": "Cmcm", "property": "Bader charges", "method": {"name": "r²SCAN, with Bader's analysis of the density", "program": "our DFT code", "known_error": "In our tests on over 100 crystals, our DFT code's and VASP's mean charges of an element differed by 0.01 e in the median, and by about 0.3 e at most, in perchlorates, where our DFT code's match a calculation with all the electrons."}, "notes": ["Sites are numbered by element in the order of the structure's list, and are given only where an element's atoms differ by 0.05 e or more.", "A Bader charge is not an oxidation state: in a salt it's usually smaller, and in an alloy it also counts how the atoms share the space.", "Our own script averages the atoms' charges, and gives any maximum of the density on a bond between two like atoms of a non-metal or metalloid to those atoms.", "Electrons between the atoms, as in an electride, count as an atom's unless the density has a maximum there.", "The remaining notes are on the crystal's structure and ground state.", "r²SCAN puts the magnetic metals Cr, Fe and Co too low in energy beside many of their compounds, so one that has been made can seem unstable, most of all where that element is among its competing phases.", "r²SCAN can give a metal moments that are too large, or that the real one lacks, and can choose the wrong order."], "structure": {"cell": {"a": 4.002, "b": 14.262, "c": 4.012}, "sites": [["Fe", "4c", 0, 0.1481, 0.25], ["Co", "4c", 0, 0.55, 0.25], ["Co", "4c", 0, 0.7499, 0.25], ["Co", "4c", 0, 0.9496, 0.25], ["Ge", "4c", 0, 0.3491, 0.25]], "relaxed_in": "r²SCAN", "starting_structure": "a calculated one from the Alexandria database"}, "values": {"mean_charges_e": {"Fe": 0.4, "Co": -0.1, "Ge": -0.1}, "charges_of_unlike_sites_e": {"Co1": -0.05, "Co2": -0.18, "Co3": -0.07}, "mean_basin_volumes_Å3": {"Fe": 10.3, "Co": 11.2, "Ge": 13.3}}, "ground_state": {"method": "r²SCAN", "program": "our DFT code", "energy_above_hull_meV_per_atom": 37, "magnetic_order": "ferromagnetic"}, "run_times": {"this_property": ["Our DFT code, r²SCAN single point with Bader charges (10 atoms, 768 k-points, spin-polarised): 63 s on 16 vCPUs (AMD EPYC)."]}}